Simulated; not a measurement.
{"formula": "LaFeSn2", "space_group": "P-1", "property": "Mössbauer parameters", "of": {"nucleus": "119Sn"}, "method": {"name": "r²SCAN", "program": "dft", "known_error": "In our tests its isomer shifts missed 27 measured ones by 0.12 mm/s on average, and its splittings were typically a quarter off, and too large for tin(II)."}, "notes": ["The parameters are for atoms at rest. Velocities are for the γ ray of 23.87 keV. The splitting has the sign of eQVzz, for the excited level's tabulated quadrupole moment Q of −132 mb (Stone, IAEA, INDC(NDS)-0833, 2021). A site's number counts its element's sites in the structure's order.", "The hyperfine field rests on the calculated magnetic order, leaves out its orbital and dipolar parts, and isn't given as a value. At Sb in Pd₂MnSb it was 15% too large (Phys. Rev. C 13, OSTI 7362589).", "The isomer shift is against CaSnO₃ or SnO₂, from the density at the nucleus by a straight line that is fitted to the measured shifts of 27 sites. How well it ranks similar crystals hasn't been tested.", "Spin–orbit coupling is left out, which can move the gradients at and beside Sn. In our tests it moved some heavy elements' by next to nothing, and Bi's in Bi₂Se₃ by over half.", "The gradients are those of the magnetic state, whose order, uneven filling of the orbitals or slight distortion can give a site a gradient or an asymmetry that the structure's symmetry forbids.", "The remaining notes are on the crystal's structure and ground state.", "r²SCAN puts the magnetic metals Cr, Fe and Co too low in energy beside many of their compounds, so one that has been made can seem unstable, most of all where that element is among its competing phases.", "r²SCAN can give a metal moments that are too large, or that the real one lacks, and can choose the wrong order."], "structure": {"cell": {"a": 4.625, "b": 4.692, "c": 9.514, "alpha": 104.22, "beta": 90, "gamma": 90.5}, "sites": [["La", "2i", 0.2484, 0.3571, 0.2819], ["Fe", "2i", 0.2283, 0.1364, 0.8652], ["Sn", "2i", 0.249, 0.0856, 0.5928], ["Sn", "2i", 0.2614, 0.7241, 0.0018]], "relaxed_in": "r²SCAN", "starting_structure": "a guess, made by putting other elements into a structure that a learned potential had relaxed, and scaling its cell"}, "values": {"sites": {"Sn1": {"isomer_shift_mm_per_s": 1.92, "quadrupole_splitting_mm_per_s": 1.35, "Vzz_1e21_V_per_m2": -15.9, "asymmetry": 0.43, "Vzz_axis": "at 39° to its shortest bond (to Fe)", "contact_hyperfine_field_T": null}, "Sn2": {"isomer_shift_mm_per_s": 1.81, "quadrupole_splitting_mm_per_s": 1.02, "Vzz_1e21_V_per_m2": -12.2, "asymmetry": 0.17, "Vzz_axis": "at 57° to its shortest bond (to Fe)", "contact_hyperfine_field_T": null}}, "mean_isomer_shift_mm_per_s": 1.86}, "ground_state": {"method": "r²SCAN", "program": "dft", "energy_above_hull_meV_per_atom": 134, "magnetic_order": "antiferromagnetic"}, "notes_on_the_results": {"notes": ["At Sn1 the calculation gives a contact hyperfine field of size 1.7 T.", "At Sn2 the calculation gives a contact hyperfine field of size 2.9 T.", "By Löwdin's projections, Sn1's valence shell holds 1.40 s and 2.95 p electrons, of which the p orbital along the axis of Vzz holds 1.11 electrons, and the two across it 0.92 each on average; Sn2's valence shell holds 1.43 s and 3.04 p electrons, of which the p orbital along the axis of Vzz holds 1.14 electrons, and the two across it 0.95 each on average. These counts move charge from anions to cations, so they compare only between sites with like neighbours, and to about 0.03 electron. In our tests an imbalance of under 0.2 electron followed the gradient poorly. In a few test crystals an s electron was worth about +3.6 mm/s of shift, and a p electron −0.4.", "The remaining notes are on the crystal's structure and ground state.", "The crystal's relaxation began in space group P2_1/m with 8 atoms in the primitive cell, and didn't keep that symmetry."]}, "run_times": {"this_property": ["r²SCAN single point with electric field gradients, 2 runs (16 atoms, spin-polarised): 5.0 min (240 k-points) and 12 min (540 k-points) on 16 vCPUs (Intel Xeon).", "r²SCAN single point (16 atoms, 240 k-points, spin-polarised): 4.1 min on 16 vCPUs (Intel Xeon).", "Together these used 5.7 vCPU-hours."]}}